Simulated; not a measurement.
{"material": "amorphous SiO₂/largely crystalline HfO₂ with an oxide layer of 50% Dy and 50% In, at 3.6×10¹⁴ cations/cm²", "family": "thinner and thicker dipole layers between amorphous silica and largely crystalline hafnia", "design": {"dopant": "Dy", "codopant": "In", "share": 50, "cations": 4}, "added_cations_1e14_per_cm2": {"Dy": 1.81, "In": 1.81}, "method": "Learned potentials made this structure. NEP89 quenched the two films, and PET-MAD relaxed them, and then, with every mass set to 25 u, melted the middle of the stack at 5000 K, held it at 3200 K for 4.5 ps, cooled it to 1400 K in 9 ps and then to 100 K, and relaxed it. r²SCAN in our DFT code at 500 eV (PAW, Γ point, dipole correction) then relaxed it for up to 12 steps, towards 0.12 eV/Å. Atoms tagged 0 stayed where the potentials put them, and those tagged 2 moved as one body. The undoped stacks' and crystalline oxides' values were calculated beforehand in our DFT code, with the same PAW files. A threshold shift is the vacuum step of a blank, which is the same stack with a layer of HfO₂, less this stack's. The learned potential is poor for open 4f shells, so it melted Y in place of Dy, and only the DFT relaxation tells the two apart. There Dy is trivalent, with its 4f electrons held in the core, so their levels are left out of the gap. The blank's layer has as many cations as this one. What HSE06 adds to the blank is taken from a blank with eight. No cell was tested for whether bonds still join the silica to the hafnia.", "check_against_measurements": "At this dose the method failed its check. With La, Al and Y, mean shifts from the blank were 0.165 V off, where predicting no shift gives 0.166, though the three came out in the measured order. From the stack with no layer, which wasn't the check's zero, they were 0.05 V off. The measured values were interpolated or scaled from other doses, and the other elements and quantities are unchecked at this one. Measured with Dy alone, in other stacks: about −0.25 V from a 1 nm cap, of which an unknown share reached the interface (Van Elshocht et al., Journal of Vacuum Science and Technology B 27, 209, 2009). No measured shift was compared for In.", "limits": "There is no silicon channel, gate metal or fixed charge, and the layer was put at the interface by hand. The potentials have no explicit long-range electrostatics. PET-MAD's energies favour large dipoles more than r²SCAN's do, so it probably exaggerates differences between layers. The slab's free faces can set its gap. The melt's height is fixed by an assumed volume for each oxide, which the added thickness mostly repeats.", "note": "This is one small glass. Its step scatters from glass to glass by 0.6 to 1.2 V, depending on the layer, so only the mean of many is a prediction. A state's shares are as our DFT code divides it among the atoms, and another division would give other shares.", "caution": "Some of these results are doubtful; see the notes after them.", "zero_of_the_shifts": "The blank only adds HfO₂ to HfO₂, which should shift nothing, yet its vacuum step lies 0.21 ± 0.05 V from that of the stack with no layer, for an unknown cause. So the zero of these shifts is unsure by about that much, and those from the blank were mostly more negative than the measured ones. This layer's mean shift is negative from the blank and positive from the stack with no layer, so the calculation doesn't show which way it moves a threshold.", "threshold_shift_of_all_cells_V": {"mean": -0.118, "standard_error": 0.064, "cells": 128, "mean_from_the_stack_with_no_layer": 0.095}, "r2SCAN": {"vacuum_step_hafnia_less_silica_eV": -1.988, "slab_gap_eV": 3.939, "highest_filled_state_shares": {"O": 0.94, "Si": 0.02, "Hf": 0.02, "Dy": 0.01, "In": 0.01}, "lowest_empty_state_shares": {"O": 0.4, "Si": 0.0, "Hf": 0.6, "Dy": 0.0, "In": 0.0}, "threshold_shift_V": 0.591, "largest_force_left_eV_per_angstrom": 0.096, "dopants": {"Dy": {"effective_coordination_number": 4.7, "oxygen_bond_angstrom": 2.228, "share_of_its_oxygens_on_Si": 0.55, "share_of_its_oxygens_on_Hf": 0.45}, "In": {"effective_coordination_number": 4.61, "oxygen_bond_angstrom": 2.101, "share_of_its_oxygens_on_Si": 0.7, "share_of_its_oxygens_on_Hf": 0.4}}, "Si_O_Si_bridges": 43, "oxygens_on_one_Si": 10, "O_O_bonds": 0}, "structure_from_the_learned_potentials": {"cell_angstrom": [10.5, 10.5, 28.0], "elements": "O Si Si Si O O O Si O O O Si Si O Si O Si Si Si O Si O O Si O O O Si Si O O O O O Si O O Si O O Si O O O O Si O O Si O O O O Si O Si O O O Si Si O O Si O O O O O O O O O O O O O O O Hf O O O Hf O O O Hf O O Hf O Hf O O O O Hf O O O Hf O O Hf O O Hf Hf Hf O O O Hf O Hf O O O O O Hf Hf Hf Hf O O O Hf Hf O O Hf O O O Hf Hf Hf O Hf O O O O O O O O Dy In O Dy In", "tags": "0011110000011011100100011010011000111010011111001101010011111000110111101221211111121212122121112112222112212112212122121212211112221222112122211111111111", "positions_angstrom": [[3.377, 3.662, 5.994], [4.443, 4.417, 6.978], [7.193, 6.613, 9.147], [5.313, 0.735, 12.606], [7.73, 4.706, 15.065], [1.611, 6.371, 12.14], [4.053, 10.207, 8.443], [3.452, 9.07, 7.44], [10.32, 10.194, 5.808], [0.429, 7.787, 7.091], [9.6, 4.135, 7.306], [3.793, 8.716, 12.376], [4.814, 10.067, 9.94], [0.727, 4.237, 5.35], [6.433, 5.308, 14.258], [4.842, 0.815, 11.006], [0.287, 6.955, 11.376], [1.226, 7.245, 8.439], [0.24, 4.218, 8.424], [3.225, 4.524, 12.969], [5.361, 7.169, 6.922], [0.87, 9.965, 8.263], [9.397, 2.346, 5.317], [8.272, 0.064, 12.948], [0.732, 1.29, 10.14], [4.699, 8.564, 6.536], [6.948, 0.954, 12.744], [9.644, 3.925, 5.719], [10.428, 0.563, 8.938], [2.314, 9.002, 12.994], [9.069, 10.347, 9.559], [4.219, 6.012, 6.855], [7.773, 5.666, 7.95], [6.551, 6.678, 5.93], [1.448, 2.301, 11.221], [5.406, 3.526, 10.663], [9.982, 3.659, 9.67], [0.819, 9.331, 6.762], [4.676, 1.759, 13.629], [2.749, 7.837, 8.278], [1.814, 3.294, 6.197], [8.172, 7.823, 9.651], [2.111, 1.566, 12.478], [4.935, 9.68, 13.044], [6.196, 4.576, 12.843], [3.184, 5.832, 12.104], [6.019, 4.172, 6.585], [0.948, 5.666, 8.536], [7.925, 9.358, 10.155], [6.422, 9.784, 9.715], [9.992, 1.498, 7.684], [9.738, 5.706, 11.271], [1.41, 1.772, 5.787], [3.941, 3.981, 10.089], [2.364, 9.515, 6.312], [7.235, 5.285, 6.44], [4.003, 7.121, 12.676], [2.64, 3.085, 10.443], [0.662, 7.667, 9.962], [9.632, 4.086, 11.176], [6.628, 4.361, 11.325], [4.112, 3.984, 8.503], [5.928, 7.349, 8.45], [10.37, 1.303, 6.103], [6.826, 5.729, 10.446], [0.337, 3.321, 11.936], [1.483, 3.366, 7.795], [8.033, 9.328, 11.825], [3.994, 8.907, 10.75], [8.1, 3.642, 11.408], [3.629, 5.51, 10.574], [8.346, 4.826, 5.324], [3.541, 1.538, 16.925], [3.409, 5.344, 20.866], [10.408, 0.093, 20.863], [8.635, 1.4, 19.11], [6.908, 7.871, 20.675], [5.182, 1.642, 18.94], [6.618, 6.88, 13.914], [3.34, 8.202, 18.517], [8.907, 3.687, 17.729], [3.523, 9.547, 16.907], [9.493, 6.811, 15.134], [10.409, 3.87, 22.251], [1.764, 6.704, 19.07], [8.657, 2.576, 22.623], [8.886, 9.03, 17.89], [1.658, 1.207, 21.145], [1.654, 1.3, 18.928], [5.158, 7.829, 22.631], [3.409, 3.869, 22.248], [6.982, 1.322, 16.912], [5.16, 1.206, 21.145], [8.563, 6.79, 19.082], [3.41, 6.863, 17.028], [5.142, 5.06, 15.219], [3.407, 2.618, 20.662], [8.374, 10.368, 16.481], [1.415, 9.099, 18.246], [1.662, 5.016, 22.682], [3.408, 0.091, 20.86], [8.658, 6.462, 21.162], [1.658, 2.576, 22.616], [6.993, 6.677, 16.964], [1.873, 5.447, 17.28], [8.659, 10.273, 22.679], [10.409, 5.346, 20.87], [6.91, 8.026, 18.505], [10.407, 9.126, 22.258], [1.72, 0.104, 16.692], [5.2, 6.805, 18.949], [5.158, 2.575, 22.617], [10.401, 2.621, 20.664], [8.629, 5.56, 16.598], [5.159, 5.015, 22.681], [10.388, 7.801, 18.605], [10.399, 7.873, 20.676], [8.656, 7.83, 22.637], [10.464, 6.24, 17.353], [6.907, 2.619, 20.663], [6.624, 9.34, 16.854], [8.658, 1.209, 21.148], [7.098, 2.647, 18.48], [5.161, 6.458, 21.159], [6.91, 3.868, 22.25], [6.266, 4.286, 18.009], [5.134, 9.346, 18.898], [1.329, 3.665, 18.121], [5.143, 0.164, 17.398], [3.408, 9.124, 22.254], [6.91, 5.344, 20.867], [1.66, 10.271, 22.676], [10.31, 2.336, 18.424], [5.157, 10.271, 22.677], [1.656, 7.83, 22.629], [8.66, 5.017, 22.683], [5.14, 5.638, 17.13], [3.205, 2.638, 18.523], [6.909, 9.124, 22.257], [3.646, 4.348, 17.628], [1.659, 6.459, 21.159], [6.909, 0.091, 20.863], [3.406, 7.869, 20.674], [10.158, 0.901, 16.975], [9.717, 0.696, 12.83], [8.25, 9.788, 14.452], [1.697, 5.379, 15.361], [1.681, 1.374, 15.134], [10.193, 7.876, 12.589], [3.07, 2.899, 14.274], [8.374, 7.712, 13.648], [0.919, 9.29, 15.369], [1.093, 7.272, 14.414], [1.064, 0.11, 13.566]]}, "structure_after_r2SCAN": {"cell_angstrom": [10.5, 10.5, 28.0], "elements": "O Si Si Si O O O Si O O O Si Si O Si O Si Si Si O Si O O Si O O O Si Si O O O O O Si O O Si O O Si O O O O Si O O Si O O O O Si O Si O O O Si Si O O Si O O O O O O O O O O O O O O O Hf O O O Hf O O O Hf O O Hf O Hf O O O O Hf O O O Hf O O Hf O O Hf Hf Hf O O O Hf O Hf O O O O O Hf Hf Hf Hf O O O Hf Hf O O Hf O O O Hf Hf Hf O Hf O O O O O O O O Dy In O Dy In", "tags": "0011110000011011100100011010011000111010011111001101010011111000110111101221211111121212122121112112222112212112212122121212211112221222112122211111111111", "positions_angstrom": [[3.377, 3.662, 5.994], [4.443, 4.417, 6.978], [7.188, 6.607, 9.141], [5.342, 0.732, 12.534], [7.746, 4.981, 14.986], [1.624, 6.422, 12.093], [4.053, 10.207, 8.443], [3.452, 9.07, 7.44], [10.32, 10.194, 5.808], [0.429, 7.787, 7.091], [9.6, 4.135, 7.306], [3.836, 8.723, 12.348], [4.811, 10.068, 9.915], [0.727, 4.237, 5.35], [6.448, 5.442, 14.105], [4.805, 0.826, 10.967], [0.291, 6.971, 11.331], [1.226, 7.245, 8.439], [0.24, 4.218, 8.424], [3.233, 4.525, 12.891], [5.361, 7.169, 6.922], [0.87, 9.965, 8.263], [9.397, 2.346, 5.317], [8.293, 0.193, 12.773], [0.744, 1.303, 10.12], [4.699, 8.564, 6.536], [6.963, 1.052, 12.531], [9.644, 3.925, 5.719], [10.428, 0.563, 8.938], [2.365, 9.069, 12.969], [9.065, 10.353, 9.534], [4.219, 6.012, 6.855], [7.773, 5.666, 7.95], [6.551, 6.678, 5.93], [1.475, 2.336, 11.168], [5.41, 3.516, 10.644], [9.992, 3.655, 9.67], [0.819, 9.331, 6.762], [4.76, 1.674, 13.665], [2.749, 7.837, 8.278], [1.814, 3.294, 6.197], [8.167, 7.821, 9.637], [2.218, 1.58, 12.364], [5.02, 9.666, 12.972], [6.222, 4.509, 12.818], [3.185, 5.862, 12.076], [6.019, 4.172, 6.585], [0.948, 5.666, 8.536], [7.917, 9.363, 10.096], [6.419, 9.804, 9.678], [9.992, 1.498, 7.684], [9.759, 5.708, 11.263], [1.41, 1.772, 5.787], [3.952, 4.016, 10.082], [2.364, 9.515, 6.312], [7.235, 5.285, 6.44], [3.999, 7.136, 12.678], [2.62, 3.154, 10.38], [0.644, 7.693, 9.927], [9.654, 4.086, 11.173], [6.648, 4.336, 11.293], [4.112, 3.984, 8.503], [5.928, 7.349, 8.45], [10.37, 1.303, 6.103], [6.834, 5.716, 10.436], [0.368, 3.329, 11.927], [1.483, 3.366, 7.795], [8.029, 9.37, 11.765], [4.015, 8.894, 10.724], [8.123, 3.632, 11.384], [3.662, 5.552, 10.551], [8.346, 4.826, 5.324], [3.614, 2.034, 16.529], [3.412, 5.71, 20.559], [10.41, 0.46, 20.556], [8.614, 1.743, 18.81], [6.91, 8.238, 20.369], [5.194, 2.028, 18.619], [6.605, 6.954, 13.562], [3.365, 8.566, 18.229], [8.974, 4.016, 17.535], [3.501, 9.976, 16.669], [9.419, 7.132, 15.07], [10.411, 4.236, 21.945], [1.783, 7.062, 18.792], [8.659, 2.943, 22.316], [8.863, 9.392, 17.666], [1.661, 1.573, 20.839], [1.69, 1.614, 18.628], [5.16, 8.195, 22.324], [3.412, 4.235, 21.942], [7.007, 1.735, 16.607], [5.162, 1.572, 20.839], [8.537, 7.089, 18.727], [3.416, 7.244, 16.726], [5.139, 5.265, 15.058], [3.409, 2.984, 20.356], [8.388, 10.73, 16.242], [1.416, 9.426, 18.032], [1.665, 5.383, 22.376], [3.411, 0.457, 20.553], [8.661, 6.828, 20.856], [1.66, 2.942, 22.31], [6.903, 7.16, 16.642], [1.906, 5.762, 17.073], [8.661, 10.639, 22.373], [10.412, 5.712, 20.563], [6.894, 8.442, 18.2], [10.41, 9.492, 21.952], [1.653, 0.4, 16.489], [5.186, 7.198, 18.684], [5.161, 2.942, 22.311], [10.403, 2.988, 20.358], [8.537, 5.895, 16.547], [5.161, 5.382, 22.374], [10.388, 8.134, 18.3], [10.402, 8.239, 20.37], [8.658, 8.196, 22.331], [10.491, 6.506, 17.153], [6.91, 2.986, 20.356], [6.624, 9.763, 16.573], [8.66, 1.576, 20.842], [7.129, 3.033, 18.172], [5.163, 6.824, 20.852], [6.912, 4.235, 21.944], [6.532, 4.787, 17.653], [5.144, 9.744, 18.585], [1.383, 3.926, 17.742], [5.152, 0.573, 17.062], [3.411, 9.491, 21.948], [6.913, 5.711, 20.561], [1.662, 10.638, 22.37], [10.329, 2.668, 18.163], [5.16, 10.638, 22.371], [1.658, 8.196, 22.323], [8.663, 5.384, 22.377], [5.153, 6.021, 16.879], [3.229, 2.981, 18.215], [6.911, 9.49, 21.95], [3.734, 4.792, 17.652], [1.661, 6.825, 20.853], [6.912, 0.458, 20.556], [3.409, 8.236, 20.368], [10.149, 1.239, 16.743], [9.741, 0.795, 12.597], [8.278, 10.008, 14.302], [1.742, 5.641, 15.181], [1.593, 1.562, 14.903], [10.201, 7.95, 12.488], [3.179, 2.904, 14.214], [8.333, 7.877, 13.507], [0.835, 9.513, 15.258], [1.054, 7.484, 14.301], [1.059, 0.193, 13.382]]}, "notes_on_the_results": {"known_limit": "Where our DFT code holds a lanthanide's 4f shell in the core, it uses pslibrary's PAW files with an added f projector. That projector was set by agreement with VASP, so a repeat in VASP isn't wholly independent. "}, "run_times": ["melt and quench of 2 cells with the learned potential PET-MAD, 64 runs (154 atoms): 1,740 to 5,097 s each on 4 vCPUs (AMD EPYC, Intel Xeon).", "r²SCAN relaxation in our DFT code, 128 runs (154 atoms): 79 to 1,364 s each on 16 vCPUs (AMD EPYC, Intel Xeon).", "HSE06 single point in our DFT code, 4 runs (154 atoms): 399 to 471 s each on 16 vCPUs (AMD EPYC)."]}